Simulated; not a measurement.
{"formula": "K2MgBeAs2", "space_group": "Ibam", "property": "relaxed structure and formation energy", "method": {"name": "r²SCAN", "program": "dft", "known_error": "On compounds other than oxides and halides in our tests, it missed measured formation enthalpies by 0.06 eV per atom and volumes by 1.6% on average. Its competing phases and elements may have used any of our builds. Put on one zero, their energies agreed within 0.13 meV per atom in nine of ten, but about one magnetic run in fifty ended in another state."}, "notes": ["A learned potential took the relaxation's first steps, and DFT finished it. No distortion of lower symmetry was looked for, except any that an order of spins or orbitals brings, so the crystal may be unstable against one.", "The hull is built from a list of measured and predicted phases of these elements, in the same method. Most of those were relaxed by a learned potential and then loosely by DFT, which in a few left the potential's cell as it was.", "Our list of phases has no other structure of this formula, so none was compared.", "The gap in r²SCAN is typically 20 to 30% too narrow, by our tests."], "structure": {"cell": {"a": 6.112, "b": 15.346, "c": 6.127}, "sites": [["K", "8j", 0.2487, 0.1753, 0], ["Mg", "4a", 0, 0, 0.25], ["Be", "4b", 0.5, 0, 0.25], ["As", "8j", 0.2202, 0.4124, 0]], "relaxed_in": "r²SCAN", "before_relaxation": {"source": "a calculated one from the Alexandria database", "space_group": "Ibam", "cell": {"a": 6.143, "b": 15.595, "c": 6.16}, "sites": [["K", "8j", 0.2468, 0.174, 0], ["Mg", "4a", 0, 0, 0.25], ["Be", "4b", 0.5, 0, 0.25], ["As", "8j", 0.2175, 0.4128, 0]]}}, "values": {"formation_energy_eV_per_atom": -0.63, "energy_above_hull_meV_per_atom": 75, "cohesive_energy_eV_per_atom": 2.79, "band_gap_eV": 1.83, "gap_is_direct": false, "least_direct_gap_eV": 1.86, "density_g_per_cm3": 3.02, "volume_Å3_per_atom": 23.94, "magnetic_order": "none", "dimensions_of_bonding": 3, "is_polar": false, "nearest_neighbours_Å": {"Be–As": 2.44, "Mg–As": 2.66, "K–As": 3.18}, "neighbours": {"K": "5 As at 3.18 to 3.64 Å, 2 Mg at 3.45 Å and 2 Be at 3.46 Å [1 more As at 4.04 Å]", "Mg": "4 As at 2.66 Å [MgAs₄ tetrahedron, angles 100 to 119°]", "Be": "4 As at 2.44 Å [BeAs₄ tetrahedron, angles 102 to 113°]", "As": "2 Be at 2.44 Å, 2 Mg at 2.66 Å and 5 K at 3.18 to 3.64 Å"}, "shortest_distances_of_other_pairs_Å": {"Mg–Be": 3.06, "Mg–Mg": 3.06, "Be–Be": 3.06, "K–K": 3.82}, "lowest_mixture_of_other_formulas": [{"formula": "KBeAs", "space_group": "Pnma", "share_of_atoms": 0.5, "formation_energy_eV_per_atom": -0.559, "structure_is_from": "OQMD"}, {"formula": "KMgAs", "space_group": "P4/nmm", "share_of_atoms": 0.5, "formation_energy_eV_per_atom": -0.852, "structure_is_from": "the Materials Project"}], "energy_above_that_mixture_meV_per_atom": 75}, "notes_on_the_results": {"notes": ["Through its 4 As, Mg shares edges with 2 Mg and 2 Be, and corners with 4 Be. Through its 4 As, Be shares edges with 2 Mg and 2 Be, and corners with 4 Mg. That count leaves out K.", "The strongest bonds, judged by their lengths, form a three-dimensional network, which would be layers without the K–As bonds of 3.64 Å or more.", "The formation energy is relative to bcc K, hcp Mg, hcp Be and black As (not its usual form).", "No moments survive from a start with parallel spins.", "The band gap is indirect, from the zone-boundary point k = (0, 1, 0) to Γ. The least direct gap lies at Γ. Here k is in the reciprocal axes of the conventional cell."]}, "run_times": {"relaxation_and_ground_state": ["The learned potential PET-MAD, first guess at the structure, which DFT may not use (12 atoms): 13 s on 4 vCPUs (AMD EPYC).", "r²SCAN single point, 2 runs (12 atoms): 15 s (147 k-points) and 17 s (32 k-points, spin-polarised) on 4 vCPUs (Intel Xeon).", "r²SCAN relaxation (12 atoms, 32 k-points, 4 steps): 13 s on 4 vCPUs (Intel Xeon).", "r²SCAN single point with band energies, 4 runs (12 atoms, 32 k-points): from 11 s (bands at 9 k-points) to 27 s (bands at 61 k-points) on 4 vCPUs (Intel Xeon), summing to 63 s.", "Together these used 8.1 vCPU-minutes."]}}